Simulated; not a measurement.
{"material": "amorphous Si₀.₈Y₀.₂O₁.₆₃N₀.₁₈ on GaN", "family": "amorphous insulators on GaN and silicon carbide", "design": {"channel": "GaN", "host": "Si", "guest": "Y", "share": 0.2, "nitrogen": 0.1}, "what": "one cell of amorphous Si₀.₈Y₀.₂O₁.₆₃N₀.₁₈", "formula": "Y8N8O64Si32", "method": "Quenched from the melt with the learned potential PET-MAD, which also gave the vibrations, and relaxed with its cell in r²SCAN (our DFT code). The gap with vibrations is from one snapshot, so its difference from the gap at rest is noisy. A gap is at Γ. It passes over one filled level for every 20 anions, and up to as many empty ones that are spread over fewer than ten atoms. The optical permittivity is from r²SCAN in VASP.", "check_against_measurements": {"summary": "Barriers for holes were compared with 18 photoemission values from three groups, mostly of simple oxides on GaN. A change of insulator within one group's values was 0.63 eV off, against 1.03 eV for predicting no change, but among the metal oxides alone it was hardly better than predicting no change. Barriers for electrons failed the same check (1.6 eV off, no better than no change), and oxynitrides, the interface's own dipole and the other properties are unchecked.", "properties": {"barrier for holes": {"bar": "missed, with an error in a change of 0.63 eV, where 0.5 was allowed and predicting no change gives 1.03", "least_change_taken_as_resolved": "0.65 eV"}}, "failed": {"barrier for electrons": "an error in a change of 1.63 eV, against a bar of 0.50 and 1.60 for predicting no change"}}, "known_limit": "Against 12 measured cases on GaN and SiC, ten of this method's conduction edges were within about 0.8 eV, as often high as low. MgO's was about 3 eV too low, and that of an oxide of Al and Ti 1.5 eV too high. So a change in the barrier for electrons between insulators was no better than predicting none.", "caveats": ["By our own rule, a cell is partly crystallised if its cations' strongest Bragg peak is over half a perfect crystal's. Glassy ones have 0.15 to 0.4 of it, and some lie between.", "The hybrid's gaps of these glasses can miss those of real films by about 2 eV either way. Silica's is 9.9 eV against a measured 8.9 (Afanas'ev and Stesmans, 2000), and MgO's barriers on GaN are 2.3 eV for holes and 0.1 for electrons, against a measured 1.2 and 2.8 (Supardan and colleagues, 2019)."], "quench_ps": 13.8, "partly_crystallised": false, "density_g_cm3": 2.922, "optical_permittivity_zz": 2.602, "gap_ev": {"r2scan": 4.666, "hse06": 5.633, "dielectric_dependent_pbe0": 7.617, "dielectric_dependent_pbe0_with_vibrations": 7.4}, "cations": {"Si": {"anions_around": 4.0, "median_bond_angstrom": 1.639}, "Y": {"anions_around": 6.875, "median_bond_angstrom": 2.341}}, "largest_force_left_ev_angstrom": 0.038, "structure_from_learned_potential": {"lattice_angstrom": [[11.648, 0.0, 0.0], [0.0, 11.648, 0.0], [0.0, 0.0, 11.648]], "sites_fractional": [["O", 0.9865, 0.5177, 0.7745], ["O", 0.0605, 0.1413, 0.4181], ["O", 0.8675, 0.0662, 0.506], ["Si", 0.1967, 0.5877, 0.2957], ["O", 0.4127, 0.4633, 0.1962], ["Y", 0.0242, 0.4245, 0.6192], ["Si", 0.4002, 0.1668, 0.1492], ["O", 0.4453, 0.1102, 0.6108], ["Y", 0.142, 0.1096, 0.257], ["O", 0.3316, 0.6208, 0.8162], ["O", 0.1885, 0.7797, 0.928], ["O", 0.91, 0.6035, 0.9571], ["N", 0.917, 0.1645, 0.9948], ["O", 0.7026, 0.0899, 0.0796], ["O", 0.0933, 0.6852, 0.3017], ["Si", 0.4172, 0.601, 0.1915], ["Si", 0.2608, 0.3192, 0.7217], ["Y", 0.705, 0.5692, 0.307], ["O", 0.7583, 0.6217, 0.1365], ["Si", 0.5342, 0.3896, 0.1763], ["O", 0.5134, 0.6346, 0.29], ["Si", 0.7402, 0.2944, 0.616], ["Si", 0.3901, 0.0952, 0.7427], ["Si", 0.6973, 0.6719, 0.8105], ["O", 0.6833, 0.5928, 0.4912], ["O", 0.0752, 0.9656, 0.5628], ["O", 0.8914, 0.9221, 0.2497], ["O", 0.9772, 0.7965, 0.4753], ["Si", 0.4325, 0.9845, 0.0624], ["O", 0.0606, 0.3403, 0.0614], ["N", 0.6227, 0.34, 0.6967], ["O", 0.8828, 0.3829, 0.9212], ["Si", 0.8743, 0.8667, 0.1255], ["O", 0.5977, 0.4671, 0.0747], ["N", 0.0555, 0.0294, 0.8483], ["O", 0.5307, 0.1879, 0.404], ["Y", 0.3652, 0.8034, 0.8734], ["O", 0.5463, 0.9364, 0.993], ["Si", 0.6243, 0.2149, 0.7762], ["N", 0.7245, 0.1557, 0.6782], ["O", 0.7604, 0.546, 0.7998], ["Si", 0.8857, 0.6203, 0.0937], ["N", 0.452, 0.0324, 0.2], ["O", 0.4242, 0.8249, 0.3054], ["O", 0.5047, 0.729, 0.5041], ["Si", 0.5242, 0.7548, 0.3688], ["Si", 0.7518, 0.0438, 0.5927], ["Si", 0.6799, 0.9644, 0.0175], ["Si", 0.1762, 0.6199, 0.534], ["N", 0.3896, 0.3868, 0.7074], ["O", 0.6531, 0.7954, 0.3451], ["O", 0.8607, 0.3528, 0.6341], ["Si", 0.0682, 0.8302, 0.5826], ["O", 0.2326, 0.4159, 0.8333], ["Si", 0.5912, 0.315, 0.4115], ["Si", 0.358, 0.4828, 0.8157], ["O", 0.8626, 0.6745, 0.3479], ["O", 0.3747, 0.9633, 0.7821], ["O", 0.6989, 0.2311, 0.8958], ["O", 0.9574, 0.5184, 0.1575], ["O", 0.1388, 0.5572, 0.0239], ["O", 0.0306, 0.1544, 0.6525], ["O", 0.2875, 0.2059, 0.216], ["O", 0.0388, 0.5826, 0.4867], ["Si", 0.0127, 0.0441, 0.984], ["Si", 0.0824, 0.4706, 0.1128], ["O", 0.0619, 0.2623, 0.8419], ["O", 0.6461, 0.7153, 0.6876], ["O", 0.5912, 0.6453, 0.9005], ["O", 0.5186, 0.5488, 0.6464], ["O", 0.6389, 0.0185, 0.5063], ["Y", 0.8944, 0.8945, 0.7971], ["O", 0.5045, 0.384, 0.4977], ["Si", 0.5927, 0.6445, 0.5788], ["O", 0.2495, 0.5728, 0.4242], ["Y", 0.8056, 0.8704, 0.4073], ["O", 0.1826, 0.7592, 0.5416], ["O", 0.4542, 0.643, 0.064], ["Y", 0.136, 0.6164, 0.8439], ["O", 0.7929, 0.9209, 0.64], ["O", 0.9481, 0.7469, 0.1182], ["O", 0.1552, 0.4703, 0.2354], ["O", 0.7788, 0.7698, 0.8577], ["Si", 0.5105, 0.41, 0.6338], ["O", 0.4958, 0.2646, 0.1328], ["N", 0.2584, 0.1724, 0.7567], ["Si", 0.5322, 0.5528, 0.9859], ["O", 0.9324, 0.9293, 0.0111], ["Si", 0.7737, 0.1397, 0.9672], ["O", 0.0255, 0.7879, 0.7054], ["O", 0.382, 0.1082, 0.0189], ["O", 0.3456, 0.8778, 0.049], ["O", 0.1052, 0.0272, 0.0886], ["O", 0.7127, 0.295, 0.4791], ["Si", 0.3793, 0.9565, 0.3022], ["Si", 0.879, 0.5083, 0.8597], ["Si", 0.9879, 0.6791, 0.396], ["Si", 0.107, 0.1429, 0.7738], ["O", 0.2898, 0.655, 0.2148], ["Si", 0.0097, 0.0872, 0.5322], ["O", 0.5021, 0.1568, 0.8091], ["O", 0.1762, 0.5615, 0.6542], ["O", 0.4526, 0.4645, 0.9156], ["O", 0.2418, 0.9508, 0.2728], ["O", 0.7522, 0.0097, 0.9007], ["Y", 0.1721, 0.8309, 0.1013], ["Si", 0.5083, 0.0815, 0.4908], ["O", 0.4138, 0.0013, 0.4288], ["N", 0.6186, 0.3889, 0.2914], ["Si", 0.9829, 0.2915, 0.9533], ["O", 0.1752, 0.3315, 0.6165], ["O", 0.739, 0.8626, 0.0895]]}, "structure_after_r2scan": {"lattice_angstrom": [[11.613, 0.16, 0.072], [0.16, 11.702, 0.183], [0.072, 0.183, 11.487]], "sites_fractional": [["O", 0.9841, 0.5204, 0.7718], ["O", 0.0666, 0.1506, 0.416], ["O", 0.8736, 0.0808, 0.5078], ["Si", 0.1924, 0.5837, 0.2944], ["O", 0.4131, 0.4637, 0.1897], ["Y", 0.0259, 0.421, 0.6228], ["Si", 0.4064, 0.1734, 0.1423], ["O", 0.4496, 0.104, 0.6131], ["Y", 0.1437, 0.1328, 0.2491], ["O", 0.3242, 0.6183, 0.8176], ["O", 0.1874, 0.7743, 0.9444], ["O", 0.9163, 0.6087, 0.9549], ["N", 0.9144, 0.1631, 0.9986], ["O", 0.7008, 0.0851, 0.0839], ["O", 0.0886, 0.6835, 0.3003], ["Si", 0.4124, 0.6006, 0.1852], ["Si", 0.2642, 0.3162, 0.7252], ["Y", 0.7026, 0.5667, 0.303], ["O", 0.7581, 0.6214, 0.1318], ["Si", 0.5373, 0.3908, 0.169], ["O", 0.5067, 0.636, 0.2825], ["Si", 0.7434, 0.2933, 0.6149], ["Si", 0.3947, 0.0901, 0.748], ["Si", 0.6946, 0.6776, 0.8049], ["O", 0.6784, 0.5864, 0.4879], ["O", 0.0737, 0.9636, 0.5559], ["O", 0.8819, 0.9128, 0.2572], ["O", 0.971, 0.7934, 0.4773], ["Si", 0.4316, 0.9904, 0.0582], ["O", 0.0585, 0.3263, 0.0752], ["N", 0.6237, 0.3384, 0.695], ["O", 0.8866, 0.3876, 0.9303], ["Si", 0.8719, 0.8618, 0.131], ["O", 0.5998, 0.4745, 0.068], ["N", 0.0569, 0.0274, 0.8516], ["O", 0.5324, 0.1919, 0.4065], ["Y", 0.364, 0.7952, 0.8836], ["O", 0.5472, 0.9388, 0.9915], ["Si", 0.6255, 0.2132, 0.7774], ["N", 0.7283, 0.1542, 0.6803], ["O", 0.7575, 0.5498, 0.8084], ["Si", 0.888, 0.6195, 0.0939], ["N", 0.4538, 0.0367, 0.1961], ["O", 0.4136, 0.8281, 0.3015], ["O", 0.4955, 0.7239, 0.5], ["Si", 0.5148, 0.7534, 0.3624], ["Si", 0.7603, 0.0475, 0.5916], ["Si", 0.6794, 0.9639, 0.0187], ["Si", 0.1763, 0.6169, 0.534], ["N", 0.3896, 0.3863, 0.7067], ["O", 0.6441, 0.7927, 0.3404], ["O", 0.8626, 0.3505, 0.6325], ["Si", 0.0659, 0.829, 0.5785], ["O", 0.2332, 0.4091, 0.8371], ["Si", 0.593, 0.3167, 0.41], ["Si", 0.3537, 0.4806, 0.8148], ["O", 0.8572, 0.6703, 0.3537], ["O", 0.3817, 0.9587, 0.7914], ["O", 0.6973, 0.2321, 0.8984], ["O", 0.9561, 0.5121, 0.1586], ["O", 0.1388, 0.5369, 0.0186], ["O", 0.0396, 0.153, 0.6524], ["O", 0.2948, 0.2185, 0.2097], ["O", 0.0385, 0.5804, 0.4896], ["Si", 0.0116, 0.0431, 0.9882], ["Si", 0.0818, 0.4594, 0.1162], ["O", 0.0623, 0.2597, 0.846], ["O", 0.6486, 0.716, 0.6755], ["O", 0.5803, 0.6549, 0.8893], ["O", 0.5174, 0.549, 0.6511], ["O", 0.6483, 0.0198, 0.505], ["Y", 0.8977, 0.8949, 0.8003], ["O", 0.5072, 0.3903, 0.4949], ["Si", 0.5885, 0.642, 0.5755], ["O", 0.2492, 0.5685, 0.4228], ["Y", 0.791, 0.8625, 0.415], ["O", 0.1796, 0.756, 0.5336], ["O", 0.4455, 0.6458, 0.0539], ["Y", 0.1299, 0.6205, 0.8468], ["O", 0.8034, 0.9215, 0.6357], ["O", 0.9473, 0.7422, 0.1226], ["O", 0.1535, 0.4654, 0.2405], ["O", 0.7734, 0.7737, 0.8514], ["Si", 0.5109, 0.4116, 0.6331], ["O", 0.5039, 0.2678, 0.1231], ["N", 0.2627, 0.169, 0.7619], ["Si", 0.5284, 0.5565, 0.9764], ["O", 0.9352, 0.9281, 0.0187], ["Si", 0.7727, 0.139, 0.9712], ["O", 0.0301, 0.7879, 0.708], ["O", 0.384, 0.1166, 0.0126], ["O", 0.344, 0.8868, 0.051], ["O", 0.1034, 0.0309, 0.0942], ["O", 0.7156, 0.2953, 0.4767], ["Si", 0.3799, 0.9641, 0.3027], ["Si", 0.88, 0.5121, 0.8633], ["Si", 0.9833, 0.6778, 0.3982], ["Si", 0.1113, 0.1409, 0.7771], ["O", 0.2829, 0.653, 0.2093], ["Si", 0.0149, 0.0916, 0.5306], ["O", 0.506, 0.1521, 0.8104], ["O", 0.1776, 0.5595, 0.6576], ["O", 0.4542, 0.4648, 0.9113], ["O", 0.2421, 0.9703, 0.2783], ["O", 0.7553, 0.012, 0.9021], ["Y", 0.1736, 0.842, 0.1138], ["Si", 0.5142, 0.0807, 0.4912], ["O", 0.4267, 0.9988, 0.4283], ["N", 0.6205, 0.3884, 0.2853], ["Si", 0.983, 0.2884, 0.9601], ["O", 0.1798, 0.3302, 0.6179], ["O", 0.7387, 0.8582, 0.0891]]}, "run_times": ["r²SCAN and HSE06 on the channel's crystal in our DFT code (4 atoms): 11 s on 16 vCPUs (Intel Xeon).", "melt, quench and vibrations of the glass with PET-MAD, 6 runs (112 atoms): 1,981 to 2,638 s each on 4 vCPUs (AMD EPYC).", "r²SCAN relaxation of the glass in our DFT code, 6 runs (112 atoms): 280 to 476 s each on 16 vCPUs (Intel Xeon).", "levels of the glass in our DFT code, once with HSE06 and twice with dielectric-dependent PBE0, 6 runs (112 atoms): 243 to 401 s each on 16 vCPUs (Intel Xeon).", "melt and quench of the insulator on the channel with PET-MAD, 10 runs (303 atoms): 798 to 1,697 s each on 16 vCPUs (AMD EPYC, Intel Xeon).", "r²SCAN relaxation of the stack in our DFT code, 10 runs (393 atoms): 479 to 1,305 s each on 16 vCPUs (Intel Xeon)."]}